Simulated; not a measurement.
{"formula": "SrMg3TiN4", "space_group": "I4_1/a", "property": "point defect", "of": {"defect": "Mg vacancy", "site": ["Mg", "16f", 0.023, 0.4083, 0.5596]}, "method": {"name": "HSE06 supercell at one k-point, with the atoms held where r²SCAN left them after a search in PBEsol, and corrected for its size", "program": "VASP 6.6.1, with our DFT code for the band gap and the permittivities, and pydefect 0.10.1 for the correction"}, "notes": ["At a charge of 0 or above, the vacancy's holes can bond the anions around it in many ways. So further starting structures brought those anions together, or moved one towards the empty site. The most promising new structures, if any, were also relaxed in r²SCAN, and count where it finds them clearly lower. A still lower one isn't ruled out.", "Only the nearest neighbours are listed, so longer bonds may be left out.", "The remaining notes are on the crystal's structure and ground state.", "The gap in r²SCAN is typically 20 to 30% too narrow, by our tests."], "caution": "Some of these results are doubtful; see the notes after them.", "values": {"host_band_gap_eV": 3.59, "stable_charges": null, "transition_levels": [{"charges": "+3/+2", "above_valence_band_eV": null, "below_conduction_band_eV": null}, {"charges": "+2/-1", "above_valence_band_eV": null, "below_conduction_band_eV": null}, {"charges": "-1/-2", "above_valence_band_eV": 0.99, "below_conduction_band_eV": 2.6}]}, "structure": {"origin_choice": 2, "cell": {"a": 11.845, "c": 13.731}, "sites": [["Sr", "16f", 0.2446, 0.0042, 0.3155], ["Mg", "16f", 0.0158, 0.4021, 0.8177], ["Mg", "16f", 0.023, 0.4083, 0.5596], ["Mg", "16f", 0.0237, 0.4078, 0.0626], ["Ti", "16f", 0.0273, 0.4205, 0.31], ["N", "16f", 0.0631, 0.0862, 0.4276], ["N", "16f", 0.0657, 0.0787, 0.1943], ["N", "16f", 0.0758, 0.0759, 0.6864], ["N", "16f", 0.0848, 0.0837, 0.9422]], "relaxed_in": "r²SCAN", "starting_structure": "a guess, made by putting other elements into another crystal's structure, and relaxing or resizing it with learned potentials"}, "ground_state": {"method": "r²SCAN", "program": "our DFT code", "energy_above_hull_meV_per_atom": 0, "magnetic_order": "none"}, "notes_on_the_results": {"notes": ["Charges from +4 to −2 were calculated, in a supercell of 72 atoms whose images lie 10.8 Å apart. There, at one mean-value k-point, away from Γ, VASP relaxed 40 defect structures with PBEsol, and then, with r²SCAN, the best at each charge that the defect held. A relaxation stops, often at its first step in the second functional, once it is predicted to gain under 4 meV more in the first or 8 meV in the second, and that gain is counted. One that runs out of steps may have up to 50 meV left. The size correction (after Kumagai and Oba) uses a static permittivity of 15 to 22 by axis. Of three sites it is on the one that is lowest at a charge of −2, by 0.17 and 0.31 eV in PBEsol. Its other charges were started only there, and on another site its levels may differ.", "VASP then ran HSE06 on seven of the defect's structures and on the perfect cell, with the atoms held. Those are the states that were stable in r²SCAN or might become so, and the hybrid hasn't tested any other charge. The valence-band top is the perfect cell's highest level, moved by r²SCAN's step from its k-point to the true top, and the gap of 3.6 eV is HSE06's by our DFT code.", "As the Fermi level rises through the gap, the defect's charge seems to go from +3 to +2, then −1, then −2. (+3/+2) isn't settled, and came out 0.93 eV above the valence-band top and 2.66 eV below the conduction-band bottom. (+2/−1) isn't settled: at a charge of 0, a further hole may well be held like the one before it, but this method can't show by how much. Whatever that state's energy, the charges +1 and −1 cross 0.91 eV above the valence-band top and 2.69 eV below the conduction-band bottom, so the acceptor level is at least that deep. The charge of +2 may not be stable at all, since the state at a charge of 0 may lie lower. (−1/−2) lies 0.99 eV above the valence-band top and 2.60 eV below the conduction-band bottom.", "Counting from the valence-band top, the study from r²SCAN's energies, in the same gap, has (+3/−1) unsettled at 0.90 eV; (−1/−2) at 1.08 eV. Not all of that study's levels are settled.", "At a charge of −2, its 4 nearest N (at first 2.04 to 2.17 Å away) move about 0.2 Å outwards. At a charge of −1, with one unpaired electron and 48% of the atoms' spin on one N, its 4 nearest N (at first 2.04 to 2.17 Å away) move about 0.15 Å outwards. At a charge of +2, one N atom nearby moves 2.4 Å, into the empty site, and then has 1 N at 1.30 Å. At a charge of +3, with one unpaired electron and 78% of the atoms' spin on two N, one N atom nearby moves 2.3 Å, into the empty site, and then has 1 N at 1.22 Å.", "At a charge of +3, HSE06 leaves a force of 2.7 eV/Å, net of any in the perfect cell, on an atom, so that state might gain up to some tenths of an eV by relaxing.", "These further numbers aren't settled. By HSE06's own states, at +3, +2, +1, 0, −1 and −2, (0/−1) lies 0.06 eV inside the valence band, and (+2/−1) lies 0.96 eV above the valence-band top. The energy of so spread a hole depends on the cell. At its one k-point, the perfect crystal's highest filled level lies 0.14 eV below the valence-band top, and the hole gains up to 0.14 eV by exchange with itself.", "The study in r²SCAN has these doubts, which the hybrid hasn't tested. With the Fermi level at the valence-band top, Ti on Mg's site and a distant vacancy of Ti together cost 2.9 eV less, so there this vacancy may turn into such a pair.", "HSE06 often makes so wide a gap too narrow, by a few tenths of an eV or, in the widest, by over 2 eV, so levels may lie further from one edge or both than is given, and one just inside the true gap may be missed."], "on_the_method": {"known_error": "This sort of defect wasn't checked systematically, but donors' levels deeper than 0.1 eV were 0.3 eV from measured ones on average, and anion vacancies' 0.5 eV."}}, "run_times": {"this_property": ["Our DFT code, r²SCAN single point (72 atoms, 16 k-points): 14 s on 16 vCPUs (Intel Xeon).", "Our DFT code, HSE06 single point with band energies (72 atoms, 2×2×2 k-mesh, bands at 2 k-points): 4.5 min on 32 vCPUs (Intel Xeon).", "Our DFT code, r²SCAN single point with band energies (72 atoms, 3×3×3 k-mesh, bands at 4 k-points): 13 s on 16 vCPUs (AMD EPYC).", "Our DFT code, r²SCAN DFPT Γ-point phonons, permittivity and Born charges with their ground state (72 atoms, 16 k-points, further k-points of its own for the field's response): 10 min on 16 vCPUs (Intel Xeon).", "pydefect, finite-size charge corrections, 47 runs: 2 to 5 s each on 4 vCPUs, summing to 1.8 min.", "Its runs, timed or not, include those on the perfect crystal, and the semilocal search for the defect's structures."]}}